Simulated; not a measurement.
{"formula": "SrO2", "space_group": "C2/c", "property": "spin–orbit splittings at the band edges", "method": {"name": "r²SCAN with spin–orbit coupling", "program": "dft", "known_error": "In our tests on 11 semiconductors with no atom heavier than tellurium, r²SCAN's split-off energies were typically 5% under the measured ones (in Carrier and Wei, arXiv:cond-mat/0403409), while its gaps are usually too narrow, and its spin splittings have had only one test against measurement (Sakano et al., arXiv:1205.3005)."}, "notes": ["The bands, and so the gap, were made self-consistent with spin–orbit coupling, with no atom moved.", "The crystal has an inversion, which with time reversal keeps every level twofold, so no band's spins are split.", "Coordinates of k are in the reciprocal axes of the conventional cell.", "The remaining notes are on the crystal's structure and ground state.", "The gap in r²SCAN is typically 20 to 30% too narrow, by our tests."], "values": {"r²SCAN_gap_without_the_coupling_eV": 3.63, "r²SCAN_gap_with_the_coupling_eV": 3.63, "valence_top_at": "near k = (0.47, 0.36, −0.63)", "conduction_bottom_at": "zone-boundary point k = (1, 0, 0)", "valence_spin_splitting_meV": 0, "valence_spin_splitting_coefficient_α_eV_Å": 0, "conduction_spin_splitting_meV": 0, "conduction_spin_splitting_coefficient_α_eV_Å": 0}, "structure": {"cell": {"a": 7.45, "b": 3.738, "c": 7.242, "beta": 119.56}, "sites": [["Sr", "4e", 0, 0.1773, 0.25], ["O", "8f", 0.171, 0.3242, 0.0245]], "relaxed_in": "r²SCAN", "starting_structure": "a calculated one from the Open Quantum Materials Database"}, "ground_state": {"method": "r²SCAN", "program": "dft", "energy_above_hull_meV_per_atom": 0, "magnetic_order": "none"}, "notes_on_the_results": {"notes": ["Without the coupling, neither edge is a threefold level that lies clear of the other bands, so no split-off energy is given."]}, "run_times": {"this_property": ["r²SCAN+SOC single point with band energies (6 atoms, 108 k-points, with a search for the band edges over many further k-points): 7 s on 16 vCPUs (AMD EPYC)."]}}